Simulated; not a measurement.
{"formula": "LiUO2(PO4)", "space_group": "P-1", "property": "spin–orbit splittings at the band edges", "method": {"name": "r²SCAN with spin–orbit coupling", "program": "dft", "known_error": "In our tests on 11 semiconductors with no atom heavier than tellurium, r²SCAN's split-off energies were typically 5% under the measured ones (in Carrier and Wei, arXiv:cond-mat/0403409), while its gaps are usually too narrow, and its spin splittings have had only one test against measurement (Sakano et al., arXiv:1205.3005)."}, "notes": ["The bands, and so the gap, were made self-consistent with spin–orbit coupling, with no atom moved.", "The crystal has an inversion, which with time reversal keeps every level twofold, so no band's spins are split.", "Coordinates of k are in the reciprocal axes of the conventional cell.", "The remaining notes are on the crystal's structure and ground state.", "Where empty 5f levels set the gap, that in r²SCAN can be far narrower than a hybrid functional's, and we haven't tested it against measurement.", "With spin–orbit coupling a gap in r²SCAN is usually too narrow, so it needn't be nearer the real one than the gap without."], "caution": "The crystal's structure or ground state is in some doubt; see the notes after the results.", "structure": {"cell": {"a": 5.019, "b": 9.908, "c": 10.949, "alpha": 64.56, "beta": 76.73, "gamma": 76.47}, "sites": [["Li", "2i", 0.0506, 0.3846, 0.2624], ["Li", "2i", 0.0593, 0.9089, 0.1991], ["U", "2i", 0.0052, 0.7228, 0.0163], ["U", "2i", 0.4898, 0.7931, 0.4809], ["P", "2i", 0.4241, 0.1084, 0.2358], ["P", "2i", 0.4402, 0.5864, 0.2786], ["O", "2i", 0.1566, 0.7674, 0.5836], ["O", "2i", 0.1741, 0.1861, 0.6186], ["O", "2i", 0.1996, 0.1077, 0.9721], ["O", "2i", 0.2172, 0.2458, 0.162], ["O", "2i", 0.2226, 0.556, 0.01], ["O", "2i", 0.2596, 0.4339, 0.7954], ["O", "2i", 0.2519, 0.7082, 0.176], ["O", "2i", 0.2849, 0.8813, 0.8486], ["O", "2i", 0.3301, 0.9591, 0.2658], ["O", "2i", 0.332, 0.4333, 0.3411], ["O", "2i", 0.4339, 0.0979, 0.3795], ["O", "2i", 0.4366, 0.64, 0.3906]], "relaxed_in": "r²SCAN", "starting_structure": "a calculated one from the Materials Project"}, "values": {"r²SCAN_gap_without_the_coupling_eV": 2.5, "r²SCAN_gap_with_the_coupling_eV": 2.26, "valence_top_at": "zone-boundary point k = (0.5, 0, 0.5)", "conduction_bottom_at": "zone-boundary point k = (0.5, 0, 0.5)", "valence_spin_splitting_meV": 0, "valence_spin_splitting_coefficient_α_eV_Å": 0, "conduction_spin_splitting_meV": 0, "conduction_spin_splitting_coefficient_α_eV_Å": 0}, "ground_state": {"method": "r²SCAN", "program": "dft", "energy_above_hull_meV_per_atom": 5, "magnetic_order": "none"}, "notes_on_the_results": {"notes": ["Without the coupling, neither edge is a threefold level that lies clear of the other bands, so no split-off energy is given.", "The remaining notes are on the crystal's structure and ground state.", "Started from a learned potential's guess instead, DFT relaxes the crystal into another form, with space group P-1 and 15.60 Å³ per atom, which is 5 meV per atom lower.", "The crystal lies 5 meV per atom above another structure of this formula, one built by analogy with a form of LiUAsO₆, in space group P-1 too but 13% larger in volume."]}, "run_times": {"this_property": ["r²SCAN+SOC single point with band energies (36 atoms, 24 k-points, with a search for the band edges over many further k-points): 25 min on 16 vCPUs (AMD EPYC)."]}}